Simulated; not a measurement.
{"formula": "AsSF", "space_group": "P2_1/m", "property": "effective masses", "method": {"name": "r²SCAN+rVV10 without spin–orbit coupling or phonons, as the bare bands' conductivity masses, averaged over each edge's carriers at 300 K", "program": "The DFT code and BoltzTraP2 26.3.1", "known_error": "In our tests against HSE06 with spin–orbit coupling, r²SCAN's mean masses were 8% off for the electrons of 12 semiconductors and 13% off for the holes of nine, which were mostly too light."}, "notes": ["A carrier's mass is the harmonic mean over directions.", "The distance to the next band is the least at one k-point, among the states within 0.1 eV of the edge.", "Coordinates of k are in the reciprocal axes of the conventional cell.", "The remaining notes are on the crystal's structure and ground state.", "The gap in r²SCAN+rVV10 is typically 20 to 30% too narrow, by our tests."], "caution": "The crystal's structure or ground state is in some doubt; see the notes after the results.", "values": {"electron_mass_mₑ": 0.57, "electron_masses_by_direction_mₑ": {"along b": 0.27, "at 17° from [101]": 0.92, "at 13° from [10−1]": 2.1}, "electron_density_of_states_mass_mₑ": 1.5, "effective_density_of_conduction_states_at_300_K_per_cm3": 4.8e+19, "conduction_bottom_at": "near k = (0.47, 0, 0.11)", "distance_to_the_next_conduction_band_eV": 0.0, "hole_mass_mₑ": 1.4, "hole_masses_by_direction_mₑ": {"at 20° from the normal to the ab plane": 0.65, "along b": 2.1, "at 20° from a": 7.9}, "hole_density_of_states_mass_mₑ": 3.3, "effective_density_of_valence_states_at_300_K_per_cm3": 1.5e+20, "valence_top_at": "near k = (0.25, 0, −0.24)", "distance_to_the_next_valence_band_eV": 0.67}, "structure": {"cell": {"a": 4.668, "b": 3.266, "c": 8.117, "beta": 92.7}, "sites": [["As", "2e", 0.2366, 0.25, 0.1702], ["S", "2e", 0.764, 0.25, 0.6393], ["F", "2e", 0.6166, 0.25, 0.1407]], "relaxed_in": "r²SCAN+rVV10", "starting_structure": "a calculated one from the Alexandria database"}, "ground_state": {"method": "r²SCAN+rVV10", "program": "dft", "energy_above_hull_meV_per_atom": 54, "magnetic_order": "none"}, "notes_on_the_results": {"notes": ["The remaining notes are on the crystal's structure and ground state.", "The crystal's relaxation began in space group P-1 with 6 atoms in the primitive cell, and ended within 0.03 Å of the higher symmetry of space group P2_1/m.", "Started from a learned potential's guess instead, DFT relaxes the crystal into another form, with space group C2/m and 20.57 Å³ per atom, which is 5 meV per atom lower."]}, "run_times": {"this_property": ["r²SCAN+rVV10 single point with band energies, 5 runs (6 atoms, 80 k-points): from 6 s (bands at 280 k-points) to 8 s (bands at 320 k-points) on 16 vCPUs (AMD EPYC), summing to 36 s.", "r²SCAN+rVV10 single point with band energies (6 atoms, 80 k-points, bands at 2 k-points): 9 s on 4 vCPUs (AMD EPYC).", "BoltzTraP2, band interpolation and Boltzmann transport (6 atoms, 4 bands, 702 irreducible k-points): 19 s on 4 vCPUs (AMD EPYC).", "Together these used 11 vCPU-minutes."]}}